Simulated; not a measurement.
{"property": "formation energy and charge levels of a defect in a 2D semiconductor or insulator", "host": "monolayer MoTe₂ (2H)", "formula": "MoTe2", "defect": "In on a site of Te", "symbol": "In_Te", "series": ["Atoms on a site of Te, in monolayer MoTe₂, with what is put in changing", "Monolayers with In on the site of an anion, with the host changing"], "method": "Plane-wave PAW DFT in our DFT code, on a free-standing monolayer that repeats only in its plane, with no symmetry and no vibrations. r²SCAN+rVV10 made 93 rough relaxations in a cell of 36 sites at one k-point, from different sites, remade bonds, random moves and net spins, and from the lowest neutral shapes among 120 relaxations in the learned potential PET-MAD and in another. r²SCAN+rVV10 relaxed the lowest few at each charge in the main cell of 108 sites at Γ, and HSE06, which has no dispersion here, relaxed the lowest few of those, and each charge's shape at the next. r²SCAN+rVV10 also tried HSE06's lowest. rev-vdW-DF2 relaxed only r²SCAN+rVV10's lowest, or failing that HSE06's. Each of these three functionals has its own lattice, which is held. Forces were brought under 0.025 eV/Å. The charges from −2 to +2 were tried. The screened hybrid is a single point on HSE06's structure. It is r²SCAN with a share of exact exchange that follows the sheet's calculated screening, from 5% at short range to 100% at long range. Spin–orbit coupling is only in the values that name it, which are single points with any moment along the normal. Each listed charge's lowest state in the main cell was tested by our DFT code's search for lower electronic states. A charged cell is corrected to a lone defect by our own form of the dielectric-slab correction (after Komsa and others, Phys. Rev. X 4, 031044), with r²SCAN+rVV10's static polarisabilities and the far atoms' potentials.", "lab_check_and_known_error": "This kind missed its lab check for levels, sites and ionisation energies, and passed it for the type of doping. The levels were measured by tunnelling in Mo and W dichalcogenides on substrates, while these sheets are free, and are themselves uncertain by 0.1 to 0.35 eV. With spin–orbit shifts added, HSE06's one-electron levels missed 21 measured depths by 0.30 eV on average (14% of the gap, against a mark of 10%), mostly by being shallower, and ordered 87% of clearly different pairs rightly. Its charge transition levels missed 12 by 0.29 eV (15%), the screened hybrid's by 0.27 (14%), and both ordered only 55% rightly. HSE06 had the measured type of doping in 24 of 26 cases, and the site, shape or spin in 10 of 14, some of them measured on thicker crystals, and two hosts' ionisation energies missed by 3% on average. Before doubtful measurements were set aside those were 25 of 29, 10 of 15 and, for three hosts, 6%. No formation energy was checked against a measurement. In r²SCAN+rVV10, and mostly in Mo and W dichalcogenides, a cell about twice as large moved formation energies and levels by 0.02 eV on average (under 1% of the mean energy or gap), though a shallow carrier's can move by 0.2. In that functional VASP repeated 49 formation energies to 0.02 eV on average (0.7% of their mean size), and 99 levels to under 0.01 eV (0.3% of the gap). In 59 cases from across this kind, a search with three times the starts found an HSE06 state that was over 0.1 eV lower (4% of a typical gap) at 10 of 195 charges, by up to 0.85 eV, though at none in a Mo or W dichalcogenide.", "definitions": "A defect counts as named while its guests stay near their sites and no other atom leaves its own by most of a bond. Other defects of the same atoms, such as swaps, weren't searched in full. Charge transition levels are thermodynamic, between the lowest shapes and spins found at each charge, and include the weakly screened energy of charging a sheet in vacuum. Of the band gaps, only the screened hybrid's and G₀W₀'s have that energy too, so a level just beyond another method's edge (a negative depth) can be inside a free sheet's gap. The screened hybrid's depths can be a few tenths of an eV too large, as its gap is mostly wider than G₀W₀'s and lacks spin–orbit coupling. A substrate or a dielectric would narrow the gap, and make donors and acceptors shallower. A carrier spreads over the cell if its mean weight on the outer half of the atoms is over 60% of that on all. A charge that is only such a carrier isn't counted, and a method that doesn't hold a charge has no value for its levels. A defect that is positive at mid-gap acts as a donor, and one that is negative as an acceptor, while a neutral one may still be a deep trap. There two charges are given where a level lies within 0.1 eV, and a neutral defect's spread carrier counts as given up. The screening length is 2π times the in-plane polarisability. One-electron levels are Kohn–Sham eigenvalues above that method's valence band, aligned by the far atoms with no charge correction. They're among the ten bands on either side of the last filled one, less those that spread over the cell. Without spin or spin–orbit coupling each holds two electrons. HSE06's solid reservoirs have r²SCAN+rVV10's cells, which are scaled to its own minimum unless they hold layers, chains or molecules. In a limit that is rich in one of the host's elements, the monolayer sets the other's, and no further compound is considered. A method in which the monolayer is unstable against its elements has no such limits. Heights count from the bent sheet, and nearest atoms are in Å from the defect's middle, with z along the normal. Moments are Hirshfeld's. A small v is a vacancy.", "notes": ["In r²SCAN+rVV10 the level to the charge +2 lies well inside the valence band, and isn't listed.", "In HSE06 the level to the charge -2 lies well inside the conduction band, and isn't listed.", "In HSE06 the charge +1 is stable over less than 0.15 eV, which is within the method's error."], "host_values": {"lattice_constants_Å": {"HSE06": [3.512], "r²SCAN+rVV10": [3.54], "rev-vdW-DF2": [3.538]}, "bonds_in_HSE06_Å": {"Mo–Te": [2.7]}, "band_gap_eV": {"HSE06": 1.57, "screened hybrid": 1.9, "r²SCAN+rVV10": 1.17, "rev-vdW-DF2": 1.11, "r²SCAN+rVV10 with spin–orbit coupling": 1.04, "G₀W₀ from r²SCAN, on HSE06's structure": 1.67}, "valence_band_from_the_vacuum_eV": {"HSE06": -5.22, "screened hybrid": -5.4, "r²SCAN+rVV10": -5.08, "rev-vdW-DF2": -5.08, "r²SCAN+rVV10 with spin–orbit coupling": -4.95}, "static_screening_length_in_r²SCAN+rVV10_Å": 67.6, "carriers_trapped_by_the_perfect_sheet": {"about": "In the same cells and methods, the sheet with no defect was searched for a pair of holes or of electrons that traps itself, from joined atoms and broken bonds, and in HSE06 for a single carrier, from a few distortions. A positive depth means that they are lower trapped than in the band, and a negative one that the state is metastable. No barrier to trapping was calculated, and none of this was checked against a measurement.", "states": [{"carriers": "an electron", "structure_in_HSE06": "No bond is made or broken. The largest moment is 0.78 μB, on Mo.", "transition": "(0/-1)", "below_the_conduction_band_eV": {"HSE06": -0.06, "screened hybrid": 0.02}}, {"carriers": "two electrons", "structure_in_HSE06": "No bond is made or broken. The largest moment is 0.80 μB, on Mo.", "transition": "(0/-2)", "below_the_conduction_band_eV": {"HSE06": -0.33, "screened hybrid": -0.24}}]}, "formation_energy_eV_per_formula_unit": {"HSE06": -1.0, "r²SCAN+rVV10": -0.66, "rev-vdW-DF2": -0.53}}, "formation_energy_when_neutral_eV": {"from solid In (I4/mmm) and solid Te (P3_121)": {"HSE06": 2.38, "r²SCAN+rVV10": 2.38, "rev-vdW-DF2": 2.49}, "on the two limits": "They are lower bounds, since a guest's own compounds with the host's elements may form first, which can raise them by several eV.", "Mo-rich, with In from solid In (I4/mmm)": {"HSE06": 1.88, "r²SCAN+rVV10": 2.05, "rev-vdW-DF2": 2.22}, "Te-rich, with In from solid In (I4/mmm)": {"HSE06": 2.38, "r²SCAN+rVV10": 2.38, "rev-vdW-DF2": 2.49}}, "charge_with_the_Fermi_level_at_mid_gap": {"HSE06": "0", "screened hybrid": "0", "r²SCAN+rVV10": "0", "rev-vdW-DF2": "0 or -1"}, "charges_stable_within_the_gap": {"HSE06": [1, 0, -1], "screened hybrid": [1, 0, -1]}, "charge_transition_levels": [{"transition": "(+1/0)", "from_the_vacuum_eV": {"HSE06": -5.09, "screened hybrid": -5.02, "r²SCAN+rVV10": -5.09, "rev-vdW-DF2": -4.72, "r²SCAN+rVV10 with spin–orbit coupling": -5.07}, "above_the_valence_band_eV": {"HSE06": 0.13, "screened hybrid": 0.38, "r²SCAN+rVV10": -0.02, "rev-vdW-DF2": 0.36, "r²SCAN+rVV10 with spin–orbit coupling": -0.13}, "below_the_conduction_band_eV": {"HSE06": 1.44, "screened hybrid": 1.52, "r²SCAN+rVV10": 1.19, "rev-vdW-DF2": 0.75, "r²SCAN+rVV10 with spin–orbit coupling": 1.17}}, {"transition": "(0/-1)", "from_the_vacuum_eV": {"HSE06": -4.21, "screened hybrid": -4.12, "r²SCAN+rVV10": -4.29, "rev-vdW-DF2": -4.49, "r²SCAN+rVV10 with spin–orbit coupling": -4.28}, "above_the_valence_band_eV": {"HSE06": 1.01, "screened hybrid": 1.28, "r²SCAN+rVV10": 0.79, "rev-vdW-DF2": 0.59, "r²SCAN+rVV10 with spin–orbit coupling": 0.67}, "below_the_conduction_band_eV": {"HSE06": 0.56, "screened hybrid": 0.62, "r²SCAN+rVV10": 0.38, "rev-vdW-DF2": 0.52, "r²SCAN+rVV10 with spin–orbit coupling": 0.37}}], "agreement_of_the_methods": "HSE06, r²SCAN+rVV10 and rev-vdW-DF2 agree on the sign of the formation energy from the elements, and span 0.11 eV, or 4% of the largest. HSE06, screened hybrid, r²SCAN+rVV10 and rev-vdW-DF2 agree on its charge at mid-gap, though a level lies close to there. From the vacuum, the 4 functionals' (+1/0) levels span 0.37 eV, or 24% of HSE06's gap. From the vacuum, the 4 functionals' (0/-1) levels span 0.37 eV, or 24% of HSE06's gap.", "states": [{"charge": 1, "method": "HSE06", "net_spin_μB": 0, "structure": "One In lies 1.14 Å outwards from a site of Te, with 3 Mo at 3.52 Å and 6 Te at 3.58 Å.", "Bader_charges_e": ["In +0.47"], "one_electron_levels_in_the_gap_eV": {"HSE06": ["1.07 (×2): up, empty, 67% on Mo, 28% on Te, 5% on In", "1.07 (×2): down, empty, 67% on Mo, 28% on Te, 5% on In"], "r²SCAN+rVV10 with spin–orbit coupling": ["0.56 (×4): empty"]}, "charge_correction_eV": 0.66, "nearest_atoms": ["In 0.00 0.00 2.85", "Mo -1.62 0.94 -0.13", "Mo 0.00 -1.87 -0.13", "Mo 1.62 0.94 -0.13", "Te 1.69 -2.94 1.71", "Te 1.70 2.93 1.71", "Te -1.69 -2.94 1.71", "Te -1.70 2.93 1.72", "Te 3.39 0.00 1.71", "Te -3.39 0.00 1.72", "Te 0.00 0.00 -2.03"], "next_states_found": [{"higher_by_eV": {"HSE06": 0.12}, "net_spin_μB": 2, "structure": "One In lies 0.41 Å outwards and 0.12 Å sideways from a site of Te, with 3 Mo at 2.98 (×2) and 3.01 Å."}]}, {"charge": 0, "method": "HSE06", "net_spin_μB": 3, "structure": "One In lies 0.31 Å outwards from a site of Te, with 3 Mo at 2.95 Å.", "largest_moments_μB": ["Mo 0.78", "Mo 0.78", "Mo 0.78", "In 0.68", "Mo -0.14", "Mo -0.14", "Mo -0.14"], "Bader_charges_e": ["In +0.35"], "one_electron_levels_in_the_gap_eV": {"HSE06": ["1.25 (×2): down, empty, 60% on Mo, 28% on Te, 12% on In", "1.36: down, empty, 41% on Mo, 39% on In, 20% on Te"], "r²SCAN+rVV10 with spin–orbit coupling": ["0.74 (×2): empty", "0.96: empty"]}, "nearest_atoms": ["In 0.00 0.00 2.06", "Mo 0.00 -2.03 -0.09", "Mo -1.76 1.01 -0.09", "Mo 1.76 1.01 -0.09", "Te 1.73 -3.00 1.76", "Te 3.47 0.00 1.76", "Te 1.73 3.00 1.76", "Te -1.73 -3.00 1.76", "Te -3.47 0.00 1.76", "Te -1.73 3.00 1.76", "Te 0.00 0.00 -1.85"], "next_states_found": [{"higher_by_eV": {"HSE06": 0.13}, "net_spin_μB": 1, "structure": "One In lies 0.34 Å outwards from a site of Te, with 3 Mo at 2.95 (×2) and 3.04 Å. Its moments are opposed (a broken-symmetry state), so this isn't a true gap between multiplets."}, {"higher_by_eV": {"HSE06": 0.16}, "net_spin_μB": 1, "structure": "One In lies 0.16 Å inwards and 0.10 Å sideways from a site of Te, with 3 Mo at 2.71 and 2.78 (×2) Å and 1 Te at 3.28 Å. Its moments are opposed (a broken-symmetry state), so this isn't a true gap between multiplets."}]}, {"charge": -1, "method": "HSE06", "net_spin_μB": 0, "structure": "One In lies 0.31 Å inwards from a site of Te, with 3 Mo at 2.72 Å and 1 Te at 3.08 Å.", "Bader_charges_e": ["In +0.35"], "one_electron_levels_in_the_gap_eV": {"HSE06": ["0.18 (×2): filled, 63% on Mo, 27% on Te, 10% on In"], "r²SCAN+rVV10 with spin–orbit coupling": ["0.07 (×2): filled", "0.18 (×2): filled"]}, "charge_correction_eV": 0.62, "nearest_atoms": ["In 0.00 0.00 1.47", "Mo 0.00 -2.25 -0.05", "Mo -1.95 1.13 -0.05", "Mo 1.95 1.13 -0.05", "Te 0.00 0.00 -1.61", "Te -1.76 3.05 1.80", "Te 1.76 3.06 1.80", "Te -3.52 0.00 1.80", "Te 3.52 0.00 1.80", "Te -1.76 -3.05 1.80", "Te 1.76 -3.05 1.80"], "next_states_found": [{"higher_by_eV": {"HSE06": 0.2}, "net_spin_μB": 2, "structure": "One In lies 0.18 Å outwards and 0.06 Å sideways from a site of Te, with 3 Mo at 2.87 and 2.89 (×2) Å."}, {"higher_by_eV": {"HSE06": 0.31}, "net_spin_μB": 0, "structure": "One In lies 0.13 Å outwards and 0.08 Å sideways from a site of Te, with 3 Mo at 2.83 (×2) and 2.92 Å. Its moments are opposed (a broken-symmetry state), so this isn't a true gap between multiplets."}]}], "lowest_neutral_shapes_of_the_search": [{"method": "r²SCAN+rVV10, roughly, in the small cell", "above_the_lowest_eV": 0.0, "net_spin_μB": 3, "structure": "One In lies 0.28 Å outwards from a site of Te, with 3 Mo at 2.94 Å."}, {"method": "r²SCAN+rVV10, roughly, in the small cell", "above_the_lowest_eV": 0.1, "net_spin_μB": 1, "structure": "One In lies 0.22 Å inwards and 0.12 Å sideways from a site of Te, with 3 Mo at 2.70 and 2.77 (×2) Å and 1 Te at 3.19 Å."}], "run_times": ["r²SCAN+rVV10 single point in our DFT code (36 atoms): 14 s on 4 vCPUs (AMD EPYC).", "r²SCAN+rVV10 rough relaxations of the search, up to eight in turn, in our DFT code, 23 runs (36 atoms): 38 to 2,412 s each on 4 vCPUs (AMD EPYC, Intel Xeon).", "relaxations with a learned potential, and not DFT (36 atoms): 8 s on one shared H100.", "relaxations with the learned potential PET-MAD, and not DFT (36 atoms): 83 s on 16 vCPUs (AMD EPYC).", "r²SCAN+rVV10 single point in our DFT code, 6 runs (108 atoms): 40 to 255 s each on 16 vCPUs (AMD EPYC, Intel Xeon).", "r²SCAN+rVV10 relaxation in our DFT code, 12 runs (108 atoms): 102 to 703 s each on 16 vCPUs (AMD EPYC, Intel Xeon).", "HSE06 single point in our DFT code (108 atoms): 14 s on one H100.", "HSE06 relaxation in our DFT code, 10 runs (108 atoms): 147 to 3,929 s each on 16 vCPUs (AMD EPYC, Intel Xeon).", "HSE06 relaxation in our DFT code, 4 runs (108 atoms): 30 to 40 s each on one H200.", "HSE06 relaxation in our DFT code, 2 runs (108 atoms): 24 to 42 s each on one H100.", "HSE06 search for a lower electronic state in our DFT code, 2 runs (108 atoms): 57 to 60 s each on one H200.", "r²SCAN+rVV10 search for a lower electronic state in our DFT code, 5 runs (108 atoms): 312 to 1,304 s each on 16 vCPUs (AMD EPYC, Intel Xeon).", "screened hybrid single point in our DFT code (108 atoms): 31 s on one H200.", "screened hybrid single point with a search for a lower electronic state in our DFT code, 3 runs (108 atoms): 48 to 116 s each on one H200.", "rev-vdW-DF2 single point in our DFT code (108 atoms): 26 s on 16 vCPUs (AMD EPYC).", "rev-vdW-DF2 relaxation with a search for a lower electronic state in our DFT code, 4 runs (108 atoms): 50 to 401 s each on 16 vCPUs (AMD EPYC, Intel Xeon).", "r²SCAN+rVV10 spin–orbit single point in our DFT code (108 atoms): 15 s on one H200.", "r²SCAN+rVV10 spin–orbit single point with a search for a lower electronic state in our DFT code, 3 runs (108 atoms): 20 to 47 s each on one H200.", "HSE06 search for a lower electronic state in our DFT code (108 atoms): 51 s on one H100.", "HSE06 search for a lower electronic state in our DFT code, 2 runs (108 atoms): 1,612 to 1,925 s each on 32 vCPUs (AMD EPYC, Intel Xeon).", "screened hybrid single point with a search for a lower electronic state in our DFT code (108 atoms): 4,062 s on 32 vCPUs (Intel Xeon).", "r²SCAN+rVV10 spin–orbit single point with a search for a lower electronic state in our DFT code (108 atoms): 1,661 s on 32 vCPUs (Intel Xeon)."]}